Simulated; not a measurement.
{"formula": "Cs2Cd2S3", "space_group": "C2/m", "property": "effective masses", "method": {"name": "r²SCAN+rVV10 without spin–orbit coupling or phonons, as the bare bands' conductivity masses, averaged over each edge's carriers at 300 K", "program": "The DFT code and BoltzTraP2 26.3.1", "known_error": "In our tests against HSE06 with spin–orbit coupling, r²SCAN's mean masses were 8% off for the electrons of 12 semiconductors and 13% off for the holes of nine, which were mostly too light."}, "notes": ["A carrier's mass is the harmonic mean over directions.", "The distance to the next band is the least at one k-point, among the states within 0.1 eV of the edge.", "Values are capped at 50 mₑ. A heavier mass is only rough, and the interpolation's noise can make it far too light.", "The remaining notes are on the crystal's structure and ground state.", "The gap in r²SCAN+rVV10 is typically 20 to 30% too narrow, by our tests."], "structure": {"cell": {"a": 14.136, "b": 4.253, "c": 8.664, "beta": 124.07}, "sites": [["Cs", "4i", 0.4352, 0, 0.6522], ["Cd", "4i", 0.1962, 0, 0.0775], ["S", "2a", 0, 0, 0], ["S", "4i", 0.1857, 0, 0.7599]], "relaxed_in": "r²SCAN+rVV10", "starting_structure": "a calculated one from the Alexandria database"}, "values": {"electron_mass_mₑ": 0.31, "electron_masses_by_direction_mₑ": {"at 9° from a": 0.26, "along b": 0.28, "at 9° from the normal to the ab plane": 0.43}, "electron_density_of_states_mass_mₑ": 0.3, "effective_density_of_conduction_states_at_300_K_per_cm3": 4.2e+18, "conduction_bottom_at": "Γ", "distance_to_the_next_conduction_band_eV": 1.35, "hole_mass_mₑ": 1.6, "hole_masses_by_direction_mₑ": {"along b": 0.63, "at 17° from the normal to the ab plane": 3.8, "at 17° from a": "over 50"}, "hole_density_of_states_mass_mₑ": 3.4, "effective_density_of_valence_states_at_300_K_per_cm3": 1.6e+20, "valence_top_at": "Γ", "distance_to_the_next_valence_band_eV": 0.33}, "ground_state": {"method": "r²SCAN+rVV10", "program": "dft", "energy_above_hull_meV_per_atom": 29, "magnetic_order": "none"}, "notes_on_the_results": {"notes": ["Holes, whose edge lies at Γ: 0.63 mₑ along b, 3.75 at 17° from the normal to the ab plane and 220 at 17° from a, with a harmonic mean of 1.62. Their density-of-states mass, with all bands and valleys, is 3.43 mₑ. At the edge's own wavevector, the next band lies 0.39 eV lower. Among the states within 0.1 eV of the edge, that vertical distance falls to about 0.33 eV."]}, "run_times": {"this_property": ["r²SCAN+rVV10 single point with band energies, 2 runs (7 atoms, 48 k-points): 17 s (bands at 58 k-points) and 26 s (bands at 72 k-points) on 4 vCPUs (Intel Xeon).", "r²SCAN+rVV10 single point with band energies, 4 runs (7 atoms, 48 k-points): from 5 s (bands at 219 k-points) to 9 s (bands at 320 k-points) on 16 vCPUs (AMD EPYC), summing to 28 s.", "BoltzTraP2, band interpolation and Boltzmann transport (7 atoms, 4 bands, 575 irreducible k-points): 38 s on 4 vCPUs (AMD EPYC).", "Together these used 13 vCPU-minutes."]}}